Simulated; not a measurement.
{"formula": "BeZnSi2As4", "space_group": "I-4", "property": "self-trapping of a carrier as a small polaron", "of": {"carrier": "electron"}, "method": {"name": "r²SCAN supercell at one k-point, searched from several distortions in PBEsol, with the carrier's self-interaction avoided by taking its energy from an orbital of the distorted, neutral cell and its forces from a run with a twentieth of it", "program": "VASP 6.6.1, with our DFT code for the permittivities", "known_error": "In 34 cases in oxides and halides, of which only three were free holes, it agreed with measurement on whether a carrier traps itself."}, "notes": ["A starting distortion around a single atom was calculated for Si, and for no other element.", "Only a few of the crystal's bonds and sites were distorted, so a trap elsewhere isn't ruled out.", "The remaining notes are on the crystal's structure and ground state.", "The gap in r²SCAN is typically 20 to 30% too narrow, by our tests."], "structure": {"cell": {"a": 5.464, "c": 10.814}, "sites": [["Be", "2a", 0, 0, 0], ["Zn", "2c", 0, 0.5, 0.25], ["Si", "2b", 0, 0, 0.5], ["Si", "2d", 0, 0.5, 0.75], ["As", "8g", 0.2374, 0.248, 0.8802]], "relaxed_in": "r²SCAN", "starting_structure": "a calculated one from the Open Quantum Materials Database"}, "values": {"trapping_energy_eV": 0.0}, "ground_state": {"method": "r²SCAN", "program": "our DFT code", "energy_above_hull_meV_per_atom": 10, "magnetic_order": "none"}, "notes_on_the_results": {"notes": ["The supercell has 48 atoms, and its images lie 10.2 Å apart. In that cell, at one mean-value k-point, away from Γ, VASP relaxed three starting distortions with PBEsol, in which none bound the electron, and then the likeliest of them with r²SCAN. In r²SCAN, at that k-point, the undistorted cell's lowest empty orbital is 49% on As, 29% on Si, 13% on Be and 10% on Zn, counting only what lies within spheres about the atoms, which would miss much of it if it is s-like.", "No self-trapped electron was found. From the likeliest starting structure it spread too far to count as localised in both functionals, even when the forces that it exerts on the atoms were artificially increased. So the trapping energy is given as 0. A large polaron, wider than the cell, isn't ruled out."]}, "run_times": {"this_property": ["Our DFT code, r²SCAN single point (8 atoms, 75 k-points): 8 s on 4 vCPUs (AMD EPYC).", "Our DFT code, r²SCAN DFPT Γ-point phonons, permittivity and Born charges with their ground state (8 atoms, 128 k-points, 432-point k-mesh for the density and further k-points of its own for the field's response): 55 s on 16 vCPUs (AMD EPYC)."]}}